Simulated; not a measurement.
{"material": "SnSe₂ on ZrSe₃", "family": "stacked monolayers of unlike semiconductors", "design": {"first": "ZrSe3", "second": "SnSe2"}, "what": "The band offsets of one monolayer on another. The barrier for an electron is the second sheet's conduction edge less the first's, and for a hole the first's valence edge less the second's. Where a sheet's two faces are of different elements, the one named last faces the other sheet. A polar sheet's free structure may be given either way up. No sheet's stability was tested. Structures are Cartesian, in Å.", "method": "The programs are VASP 6.6.1 (our patched build r9) and our DFT code, both without spin polarisation. Each free sheet is relaxed in r²SCAN+rVV10 in VASP, within its structure type, after a rough relaxation in PBEsol. Its band edges against the vacuum are from HSE06 in VASP, plus a shift by spin–orbit coupling. Its r²SCAN edges, which are given for comparison, are also VASP's, without the coupling. For ZrSe₃, the spin–orbit shift is from r²SCAN in VASP. For SnSe₂, the spin–orbit shift is from r²SCAN in VASP. A slightly strained common cell gives the spacing, the binding and the dipole that joining makes, which is added to the offsets. The stack is relaxed in r²SCAN+rVV10 in VASP, with no dipole correction, and then in our DFT code, with a dipole correction, to forces of 0.03 eV/Å. Its binding and dipole are from single points in r²SCAN+rVV10 in our DFT code, with a dipole correction and without spin–orbit coupling. The common cell stands for a twisted or incommensurate stack, on which the spacing and binding depend. The sheets' mixing of states and screening of each other are left out, as are excitons, and an alloy is one ordered cell. The check against measurements used only VASP, with spin–orbit shifts from r²SCAN, so the steps in our DFT code are untested against measurement.", "check_against_measurements": {"summary": "No barrier for electrons was scored against a measurement in this family. Five between dichalcogenides of Mo, W or Pt were missed by 0.07 eV on average (Baranowski 2017, Li 2021, Catanzaro 2023, Zhao 2024, Zhang 2025). The one that was found for another sheet, from MoS₂ into BN, is converted from two measurements for holes that disagree (Xing 2020, Huberich 2026), and the calculation is 1.3 eV under their mean. The barrier for holes failed its check, mostly through doubtful measurements that it missed by up to 2.8 eV, as from WSe₂ into SnS₂ (Zribi 2019). It was 0.4 to 0.5 eV too small into BN from three dichalcogenides (Ulstrup 2019, Sushko 2020, Magorrian 2022), and 0.4 too large from MoSe₂ into PbI₂ (Xiao 2020). From WS₂ into GaS it is 0.97 eV, against 0.58 for stoichiometric GaS and 0.92 for a sulphur-poor film (Lu 2021). The least change below is a guess from those misses. No binding energy was checked.", "properties": {"barrier for electrons": {"bar": "unchecked", "least_change_taken_as_resolved": "0.6 eV"}}, "failed": {"barrier for holes": "an error in a change of 1.12 eV, against a bar of 0.35 and 1.07 for predicting no change, mostly through three doubtful measurements among nine"}}, "caution": "Some of these results are doubtful; see the notes after them.", "first": {"name": "ZrSe3", "formula": "ZrSe3", "structure_type": "chains of trigonal prisms, like ZrSe₃", "edges_against_the_facing_vacuum_eV": {"r2SCAN": {"valence": -5.631, "conduction": -4.781}, "HSE06": {"valence": -5.872, "conduction": -4.564}, "HSE06_with_spin_orbit_shift": {"valence": -5.779, "conduction": -4.558}}, "edges_in_this_cell's_zone": ["Γ", "0.58 Å⁻¹ from Γ"], "gap_eV": 1.222, "least_direct_gap_eV": 1.316, "vacuum_rise_from_far_to_facing_side_eV": 0.0, "before_relaxing": {"symbols": ["Zr", "Se", "Se", "Se", "Zr", "Se", "Se", "Se"], "cell": [[3.77, 0.0, 0.0], [0.0, 5.41, 0.0], [0.0, 0.0, 20.20238]], "positions": [[2.8275, 0.740069, 8.630233], [0.9425, 1.890623, 7.0], [2.8275, 3.430398, 9.604625], [0.9425, 4.950692, 7.056215], [0.9425, 3.436459, 11.572147], [0.9425, 0.74613, 10.597755], [2.8275, 2.285904, 13.20238], [2.8275, 4.635835, 13.146165]]}, "relaxed": {"symbols": ["Zr", "Se", "Se", "Se", "Zr", "Se", "Se", "Se"], "cell": [[3.763781, 0.0, 0.0], [0.0, 5.453173, 0.0], [0.0, 0.0, 20.240007]], "positions": [[2.822836, 0.739144, 8.64573], [0.940945, 1.901928, 7.0], [2.822836, 3.465939, 9.609542], [0.940945, 5.005818, 7.026639], [0.940945, 3.470714, 11.594277], [0.940945, 0.743919, 10.630465], [2.822836, 2.307929, 13.240007], [2.822836, 4.657212, 13.213368]]}}, "second": {"name": "SnSe2", "formula": "SnSe2", "structure_type": "octahedra, like CdI₂", "edges_against_the_facing_vacuum_eV": {"r2SCAN": {"valence": -6.34, "conduction": -5.214}, "HSE06": {"valence": -6.574, "conduction": -5.08}, "HSE06_with_spin_orbit_shift": {"valence": -6.52, "conduction": -5.068}}, "edges_in_this_cell's_zone": ["Γ", "M"], "gap_eV": 1.452, "least_direct_gap_eV": 1.83, "vacuum_rise_from_far_to_facing_side_eV": -0.0, "before_relaxing": {"symbols": ["Se", "Sn", "Se"], "cell": [[3.7037, 0.0, 0.0], [-1.85185, 3.207498, 0.0], [0.0, 0.0, 16.922763]], "positions": [[-0.0, 2.138332, 7.0], [0.0, 0.0, 8.461381], [1.85185, 1.069166, 9.922763]]}, "relaxed": {"symbols": ["Se", "Sn", "Se"], "cell": [[3.819432, 0.0, 0.0], [-1.909716, 3.307725, 0.0], [0.0, 0.0, 17.158352]], "positions": [[-0.0, 2.20515, 7.0], [-0.0, 0.0, 8.579176], [1.909716, 1.102575, 10.158352]]}}, "alignment": "type II, with electrons in SnSe₂ and holes in ZrSe₃, 0.81 eV apart", "barriers_from_first_into_second_eV": {"electron": -0.416, "hole": 0.646}, "stack": {"principal_strains": [[0.0159, -0.0027], [0.0027, -0.0152]], "spacing_A": 3.439, "rigid_binding_meV_per_A2": 14.8, "rise_of_second_sheet_by_the_dipole_eV": 0.095, "before_relaxing": {"symbols": ["Zr", "Se", "Se", "Se", "Zr", "Se", "Se", "Se", "Zr", "Se", "Se", "Se", "Zr", "Se", "Se", "Se", "Zr", "Se", "Se", "Se", "Zr", "Se", "Se", "Se", "Zr", "Se", "Se", "Se", "Zr", "Se", "Se", "Se", "Zr", "Se", "Se", "Se", "Zr", "Se", "Se", "Se", "Zr", "Se", "Se", "Se", "Zr", "Se", "Se", "Se", "Se", "Sn", "Se", "Se", "Sn", "Se", "Se", "Sn", "Se", "Se", "Sn", "Se", "Se", "Sn", "Se", "Se", "Sn", "Se", "Se", "Sn", "Se", "Se", "Sn", "Se", "Se", "Sn", "Se", "Se", "Sn", "Se"], "cell": [[6.6207, 0.0, 0.0], [-0.212213, 18.844317, 0.0], [0.0, 0.0, 26.674359]], "positions": [[3.211364, 12.922353, 8.64573], [5.24583, 13.823015, 7.0], [5.436119, 11.351873, 9.609542], [1.157551, 12.03535, 7.026639], [-0.094919, 12.919483, 11.594277], [4.301026, 14.489963, 10.630465], [4.491315, 12.018821, 13.240007], [6.408062, 10.665767, 13.213368], [1.039833, 9.781633, 8.64573], [3.074299, 10.682295, 7.0], [3.264588, 8.211153, 9.609542], [5.60672, 8.89463, 7.026639], [4.35425, 9.778763, 11.594277], [2.129495, 11.349243, 10.630465], [2.319783, 8.878102, 13.240007], [4.236531, 7.525047, 13.213368], [5.489002, 6.640914, 8.64573], [0.902768, 7.541576, 7.0], [1.093057, 5.070434, 9.609542], [3.435189, 5.753911, 7.026639], [2.182718, 6.638044, 11.594277], [-0.042036, 8.208524, 10.630465], [0.148252, 5.737382, 13.240007], [2.065, 4.384328, 13.213368], [3.317471, 3.500194, 8.64573], [5.351936, 4.400856, 7.0], [5.542225, 1.929714, 9.609542], [1.263658, 2.613191, 7.026639], [0.011187, 3.497324, 11.594277], [4.407133, 5.067804, 10.630465], [4.597421, 2.596662, 13.240007], [6.514169, 1.243608, 13.213368], [1.14594, 0.359474, 8.64573], [3.180405, 1.260137, 7.0], [3.158481, 17.633312, 9.609542], [5.500613, 18.316789, 7.026639], [4.460356, 0.356605, 11.594277], [2.235602, 1.927085, 10.630465], [2.213677, 18.30026, 13.240007], [4.130425, 16.947206, 13.213368], [5.382895, 16.063072, 8.64573], [0.796661, 16.963734, 7.0], [0.98695, 14.492592, 9.609542], [3.329082, 15.176069, 7.026639], [2.076612, 16.060202, 11.594277], [-0.148142, 17.630682, 10.630465], [0.042146, 15.159541, 13.240007], [1.958894, 13.806486, 13.213368], [4.554029, 15.245454, 19.674359], [3.429358, 17.129885, 18.095183], [2.347129, 15.245454, 16.516007], [1.264901, 13.361022, 19.674359], [0.14023, 15.245454, 18.095183], [5.678701, 13.361022, 16.516007], [4.596472, 11.47659, 19.674359], [3.471801, 13.361022, 18.095183], [2.389572, 11.47659, 16.516007], [1.307343, 9.592159, 19.674359], [0.182672, 11.47659, 18.095183], [5.721143, 9.592159, 16.516007], [4.638914, 7.707727, 19.674359], [3.514243, 9.592159, 18.095183], [2.432015, 7.707727, 16.516007], [1.349786, 5.823295, 19.674359], [0.225115, 7.707727, 18.095183], [5.763586, 5.823295, 16.516007], [4.681357, 3.938863, 19.674359], [3.556686, 5.823295, 18.095183], [2.474457, 3.938863, 16.516007], [1.392229, 2.054432, 19.674359], [0.267557, 3.938863, 18.095183], [5.806028, 2.054432, 16.516007], [4.7238, 0.17, 19.674359], [3.599128, 2.054432, 18.095183], [2.5169, 0.17, 16.516007], [1.222458, 17.129885, 19.674359], [0.31, 0.17, 18.095183], [5.636258, 17.129885, 16.516007]]}, "relaxed": {"symbols": ["Zr", "Se", "Se", "Se", "Zr", "Se", "Se", "Se", "Zr", "Se", "Se", "Se", "Zr", "Se", "Se", "Se", "Zr", "Se", "Se", "Se", "Zr", "Se", "Se", "Se", "Zr", "Se", "Se", "Se", "Zr", "Se", "Se", "Se", "Zr", "Se", "Se", "Se", "Zr", "Se", "Se", "Se", "Zr", "Se", "Se", "Se", "Zr", "Se", "Se", "Se", "Se", "Sn", "Se", "Se", "Sn", "Se", "Se", "Sn", "Se", "Se", "Sn", "Se", "Se", "Sn", "Se", "Se", "Sn", "Se", "Se", "Sn", "Se", "Se", "Sn", "Se", "Se", "Sn", "Se", "Se", "Sn", "Se"], "cell": [[6.6207, 0.0, 0.0], [-0.212213, 18.844317, 0.0], [0.0, 0.0, 26.911613]], "positions": [[3.143577, 13.117426, 8.666701], [5.19708, 14.029242, 7.053623], [5.366976, 11.542872, 9.630614], [1.089907, 12.209884, 7.050978], [-0.174679, 13.116005, 11.598074], [4.228134, 14.686598, 10.640619], [4.397871, 12.203058, 13.220642], [6.347962, 10.897136, 13.216745], [0.975438, 9.974754, 8.664114], [3.027326, 10.886113, 7.047434], [3.203142, 8.408227, 9.635514], [5.541721, 9.062438, 7.052474], [4.288141, 9.976438, 11.608192], [2.05864, 11.544008, 10.63449], [2.231361, 9.070144, 13.224629], [4.17131, 7.749604, 13.235738], [5.427294, 6.832708, 8.674483], [0.857584, 7.737555, 7.053557], [1.029142, 5.26129, 9.645438], [3.370886, 5.924042, 7.065083], [2.12273, 6.839078, 11.605579], [-0.107359, 8.40907, 10.638871], [0.069896, 5.958513, 13.205339], [1.994803, 4.616039, 13.236792], [3.25413, 3.692836, 8.683018], [5.305425, 4.59636, 7.061679], [5.474938, 2.125565, 9.658224], [1.198337, 2.786759, 7.072633], [-0.057902, 3.701104, 11.625276], [4.342039, 5.265756, 10.650465], [4.518748, 2.784445, 13.270926], [6.454903, 1.458742, 13.222395], [1.079603, 0.554925, 8.690659], [3.131538, 1.457322, 7.070777], [3.094344, 17.828591, 9.65159], [5.436427, 18.499618, 7.067303], [4.38998, 0.551832, 11.627576], [2.169338, 2.128471, 10.658826], [2.106682, 18.484378, 13.200741], [4.041611, 17.158549, 13.259959], [5.314166, 16.259989, 8.673445], [0.749992, 17.171654, 7.066592], [0.917441, 14.689251, 9.634918], [3.261056, 15.354799, 7.055107], [2.004664, 16.247743, 11.612725], [-0.224157, 17.82064, 10.653779], [-0.038526, 15.337263, 13.247294], [1.881887, 13.990748, 13.196012], [4.675568, 14.87022, 19.789612], [3.549747, 16.822933, 18.3163], [2.47321, 15.016393, 16.626523], [1.392485, 13.010207, 19.705694], [0.260024, 14.942072, 18.2101], [5.810227, 13.102811, 16.540184], [4.715345, 11.160516, 19.662929], [3.586653, 13.054078, 18.107478], [2.50311, 11.171962, 16.494067], [1.422751, 9.316726, 19.692777], [0.292451, 11.165582, 18.070682], [5.828442, 9.230039, 16.526461], [4.740952, 7.459439, 19.775559], [3.615765, 9.274238, 18.094104], [2.52031, 7.311213, 16.611698], [1.445948, 5.572687, 19.877948], [0.320474, 7.386674, 18.19056], [5.844848, 5.430572, 16.71353], [4.780371, 3.671419, 19.968694], [3.653226, 5.502006, 18.302791], [2.565873, 3.568781, 16.794814], [1.490171, 1.74636, 20.001031], [0.369383, 3.621274, 18.389185], [5.896229, 1.733253, 16.834839], [4.83394, -0.179384, 19.975564], [3.706282, 1.741603, 18.43737], [2.625552, -0.102146, 16.807479], [1.339631, 16.759864, 19.896775], [0.423626, -0.144408, 18.401024], [5.757321, 16.88692, 16.721596]]}}, "notes_on_the_results": {"warnings": ["One barrier is too near zero for this method to settle the type of alignment.", "In this cell SnSe₂ ripples by 0.3 Å from crest to trough, in r²SCAN+rVV10. The spacing is between the faces' mean heights, and the binding is against the sheets held in that shape. The cell compresses that sheet, which probably enlarges the ripple."]}, "run_times": ["relaxation in r²SCAN+rVV10, in our DFT code (78 atoms): 169 s on 16 vCPUs (AMD EPYC).", "single point in r²SCAN+rVV10, in our DFT code, 2 runs (48 to 78 atoms): 66 to 72 s each on 16 vCPUs (AMD EPYC, Intel Xeon).", "single point in r²SCAN+rVV10, in our DFT code (30 atoms): 41 s on 8 vCPUs (AMD EPYC)."]}